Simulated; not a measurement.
{"title": "The resistivity that dilute H adds to Nb", "method": "Plane-wave PAW DFT in our DFT code, at 570 eV with a Fermi–Dirac smearing of 0.1 eV. In a small cell of 64 sites, r²SCAN relaxed each defect from one or more shaken starts with no symmetry, and the lowest end was searched for lower electronic and magnetic states in each functional but LAK, which is run without spin, and only where r²SCAN finds no moment. A moment that gains under 0.01 eV is dropped. That form, and up to two within 0.2 eV of it, were then relaxed with their symmetry held in a large cell of 216 sites at the crystal's own lattice, which chose between them. The resistivity is that of a lone defect in the infinite metal, to all orders in the large cell's self-consistent potential (on 3×3×3 k-points), and is averaged over its equivalent sites and orientations. One at.% is one defect for each 100 of the crystal's atoms. PBEsol, RPBE and LAK take the same structure, scaled to their own volume of the crystal. It's the cold, dilute limit, with no phonons, clusters or Kondo effect, and with no spin–orbit coupling unless that is named.", "our tests": "In our r²SCAN tests on about ten symmetric defects in six good metals, a denser mesh or a smearing of 0.04 eV changed the resistivity by at most 2%, and a cell of half the size by at most 4% (or 5% for one very weak scatterer). On 28 impurities' places, about twice as many fresh starts of the same kinds found nothing lower by more than about 0.01 eV, but other kinds of start often did. The functionals' spread is no bound on the error. Every guest between the sites also had a separate search, which began with it in a host atom's place. That found a lower form for about one in twelve, all in compounds, and their records give that form or tell of it. About half of all the guests between the sites also had a wider search in VASP, which led to a form lower than ours for about 4% of them, so some of the rest probably have one too. Where H, B, C, N, O, F, P, S, Cl or Ar stands for a host atom, it was also searched from farther off that site. That found a lower form or pair at about one site in five, as their records say. Other guests had that search only in a few roomy hosts. About 600 of the searched sites also had a wider search in VASP, which led to a still lower form or pair at about 4% of them, so some of the rest probably have one too.", "lab check": "This method passed its lab check on elemental metals. The main method differed from the measured residual resistivities of 67 solutes and vacancies, in 12 elemental metals, by 30% on average, where our limit for passing is 35%. The 6 vacancies were off by a factor of 1.6 on average (5 too high), and the 12 solutes in cobalt by a factor of 1.6 on average (11 too low). The worst was a magnetic solute, too low by a factor of 4.9 in r²SCAN, but within a quarter in three other functionals. The main method differed from 6 less certain values, among them Ru's only two, by a factor of 2.3 on average. We found no measurement for Rh, Ir or a compound.", "host": {"formula": "Nb", "structure": "bcc", "space group": "Im-3m (229)", "a, b and c in r²SCAN, Å": [3.304, 3.304, 3.304]}, "defects": [{"defect": "H between the sites", "the added resistivity in the dilute limit, in µΩ·cm per at.%, as a mean over directions": {"r²SCAN": 0.709, "PBEsol": 0.665, "RPBE": 0.7, "LAK": 0.781}, "the methods' range, as % of their mean": 16, "that resistivity from the small cell, in r²SCAN": {"relaxed": 0.699}, "the relaxed defect, in r²SCAN": {"nearest atoms' distances from it, Å (and those of their sites in the perfect crystal)": ["4 Nb at 1.92 (1.85)"], "largest move of a host atom, Å": 0.07, "swelling of the crystal at a fixed number of sites, Å³, from the stress": 3.1, "Bader charge, e": -0.7}, "search": {"starts": 4, "of which ended in this form": 4}}, {"defect": "H bound to a vacancy on the Nb site", "the added resistivity in the dilute limit, in µΩ·cm per at.%, as a mean over directions": {"r²SCAN": 4.96, "PBEsol": 4.68, "RPBE": 4.91, "LAK": 5.49}, "the methods' range, as % of their mean": 16, "that resistivity from the small cell, in r²SCAN": {"relaxed": 5.42, "with the host's atoms left on their sites": 3.88}, "the relaxed defect, in r²SCAN": {"nearest atoms' distances from it, Å (and those of their sites in the perfect crystal)": ["1 Nb at 1.94 (1.87)", "4 Nb at 2.26 (2.35)"], "largest move of a host atom, Å": 0.11, "distance from the site's middle, Å": 1.44, "swelling of the crystal at a fixed number of sites, Å³, from the stress": -7.2, "Bader charge, e": -0.59}, "search": {"starts": 4, "of which ended in this form": 4}}], "where it sits": {"about": "Each place's energy over the lowest one's, in eV, with any host atom that it replaces returned to the crystal. Vibrations are left out, and this doesn't say how much dissolves.", "between the sites": {"r²SCAN": 0.0, "PBEsol": 0.0, "RPBE": 0.0}, "bound to a vacancy on the Nb site": {"r²SCAN": 2.52, "PBEsol": 2.5, "RPBE": 2.35}}, "series": ["The resistivity of H between the sites in conductors for wiring", "The resistivity of foreign atoms between the sites of Nb", "The resistivity of H in place of an atom in conductors for wiring", "The resistivity of foreign atoms on the Nb site of Nb"], "structures, in r²SCAN": {"crystal": {"primitive vectors, Å": [[-1.6522, 1.6522, 1.6522], [1.6522, -1.6522, 1.6522], [1.6522, 1.6522, -1.6522]], "atoms, Å": ["Nb 0 0 0"], "supercell, in primitive vectors": [[6, 0, 0], [0, 6, 0], [0, 0, 6]]}, "H between the sites": {"place in the crystal, Å": [1.652, 0.826, 0.0], "nearest atoms, from there": ["H 0 0 0", "Nb -1.715 -0.865 0", "Nb 0 0.865 -1.715", "Nb 1.715 -0.865 0", "Nb 0 0.865 1.715", "Nb 0 -2.497 1.663", "Nb -1.663 2.497 0", "Nb 1.663 2.497 0", "Nb 0 -2.497 -1.663", "Nb 3.313 0.821 -1.651", "Nb -3.313 0.821 -1.651", "Nb -3.313 0.821 1.651", "Nb -1.651 -0.821 3.313", "Nb 1.651 -0.821 3.313", "Nb 3.313 0.821 1.651", "Nb 1.651 -0.821 -3.313", "Nb -1.651 -0.821 -3.313", "Nb 0 4.138 -1.655", "Nb 0 4.138 1.655", "Nb -1.655 -4.138 0", "Nb 1.655 -4.138 0"]}, "H bound to a vacancy on the Nb site": {"place in the crystal, Å": [0.0, 0.0, 0.0], "nearest atoms, from there": ["H 0 1.436 0", "Nb 1.591 1.587 -1.591", "Nb -1.591 1.587 -1.591", "Nb -1.591 1.587 1.591", "Nb 1.591 1.587 1.591", "Nb -1.589 -1.595 1.589", "Nb 1.589 -1.595 1.589", "Nb 1.589 -1.595 -1.589", "Nb -1.589 -1.595 -1.589", "Nb 0 -3.353 0", "Nb 3.354 -0.001 0", "Nb -3.354 -0.001 0", "Nb 0 -0.001 3.354", "Nb 0 -0.001 -3.354", "Nb 0 3.381 0", "Nb 0 -3.285 3.285", "Nb 0 -3.285 -3.285", "Nb 3.285 -3.285 0", "Nb -3.285 -3.285 0", "Nb 0 3.288 -3.283", "Nb 3.283 3.288 0", "Nb -3.283 3.288 0", "Nb 0 3.288 3.283", "Nb -3.288 -0.004 3.288", "Nb 3.288 -0.004 3.288", "Nb 3.288 -0.004 -3.288", "Nb -3.288 -0.004 -3.288"]}}, "run_times": ["r²SCAN relaxation of the perfect crystal in our DFT code (1 atoms): 4 s on 8 vCPUs (AMD EPYC).", "r²SCAN relaxations from several starts, without symmetry, in our DFT code, 2 runs (64 to 65 atoms): 654 to 796 s each on 16 vCPUs (AMD EPYC).", "r²SCAN search for lower electronic states in our DFT code, 2 runs (64 to 65 atoms): 287 to 615 s each on 16 vCPUs (AMD EPYC).", "PBEsol stresses of the perfect crystal, for its volume, in our DFT code (1 atoms): 7 s on 8 vCPUs (AMD EPYC).", "PBEsol search for lower electronic states in our DFT code, 2 runs (64 to 65 atoms): 219 to 351 s each on 16 vCPUs (AMD EPYC).", "RPBE stresses of the perfect crystal, for its volume, in our DFT code (1 atoms): 7 s on 8 vCPUs (AMD EPYC).", "RPBE search for lower electronic states in our DFT code, 2 runs (64 to 65 atoms): 182 to 189 s each on 16 vCPUs (AMD EPYC).", "r²SCAN relaxation in our DFT code, 2 runs (216 to 217 atoms): 294 to 314 s each on 16 vCPUs (AMD EPYC).", "r²SCAN residual resistivity in our DFT code, 5 runs (64 to 217 atoms): 71 to 442 s each on 16 vCPUs (AMD EPYC).", "PBEsol residual resistivity in our DFT code, 2 runs (216 to 217 atoms): 358 to 426 s each on 16 vCPUs (AMD EPYC).", "RPBE residual resistivity in our DFT code, 2 runs (216 to 217 atoms): 423 to 437 s each on 16 vCPUs (AMD EPYC).", "LAK stresses of the perfect crystal, for its volume, in our DFT code (1 atoms): 10 s on 8 vCPUs (AMD EPYC).", "LAK residual resistivity in our DFT code, 2 runs (216 to 217 atoms): 480 to 501 s each on 16 vCPUs (AMD EPYC).", "r²SCAN single point on the perfect supercell in our DFT code, 2 runs (64 to 216 atoms): 40 to 46 s each on 16 vCPUs (AMD EPYC, Intel Xeon).", "PBEsol single point on the perfect supercell in our DFT code (216 atoms): 44 s on 16 vCPUs (AMD EPYC).", "RPBE single point on the perfect supercell in our DFT code (216 atoms): 43 s on 16 vCPUs (AMD EPYC).", "r²SCAN stresses of the perfect crystal, for its volume, in our DFT code (1 atoms): 8 s on 8 vCPUs (AMD EPYC)."]}